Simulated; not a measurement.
{"formula": "Sr3Ga3N5", "space_group": "P-1", "property": "relaxed structure and formation energy", "method": {"name": "r²SCAN", "program": "dft", "known_error": "On compounds other than oxides and halides in our tests, it missed measured formation enthalpies by 0.06 eV per atom and volumes by 1.6% on average. Its competing phases and elements may have used one too. Put on one zero, their energies agreed within 0.13 meV per atom in nine of ten, but about one magnetic run in fifty ended in another state."}, "notes": ["A learned potential took the relaxation's first steps, and DFT finished it. No distortion of lower symmetry was looked for, except any that an order of spins or orbitals brings, so the crystal may be unstable against one.", "The hull is built from a list of measured and predicted phases of these elements, in the same method. Most of those were relaxed by a learned potential and then loosely by DFT, which in a few left the potential's cell as it was.", "A label such as Sr1 counts that element's sites, in the structure's order.", "The formation energy is relative to fcc Sr (ferromagnetic in r²SCAN, unlike the real metal; the moments lower that metal by about 8 meV per Sr atom), α-Ga and N₂ molecules.", "Our list of phases has no other structure of this formula, so none was compared.", "The gap in r²SCAN is typically 20 to 30% too narrow, by our tests."], "structure": {"cell": {"a": 5.932, "b": 7.212, "c": 8.684, "alpha": 108.36, "beta": 103.6, "gamma": 95.27}, "sites": [["Sr", "2i", 0.1564, 0.1548, 0.2025], ["Sr", "2i", 0.1682, 0.3623, 0.8733], ["Sr", "2i", 0.3184, 0.911, 0.6087], ["Ga", "2i", 0.2088, 0.455, 0.5686], ["Ga", "2i", 0.3776, 0.6212, 0.2845], ["Ga", "2i", 0.4088, 0.8159, 0.973], ["N", "2i", 0.1139, 0.5525, 0.3816], ["N", "2i", 0.2459, 0.723, 0.11], ["N", "2i", 0.2658, 0.0267, 0.9061], ["N", "2i", 0.3389, 0.2131, 0.5272], ["N", "2i", 0.4553, 0.6095, 0.7771]], "relaxed_in": "r²SCAN", "before_relaxation": {"source": "a measured one from the Crystallography Open Database", "space_group": "P-1", "cell": {"a": 5.936, "b": 7.238, "c": 8.685, "alpha": 108.33, "beta": 103.78, "gamma": 95.33}, "sites": [["Sr", "2i", 0.1562, 0.1548, 0.2018], ["Sr", "2i", 0.1694, 0.3609, 0.8736], ["Sr", "2i", 0.317, 0.9121, 0.6081], ["Ga", "2i", 0.2096, 0.4557, 0.569], ["Ga", "2i", 0.3772, 0.6217, 0.2844], ["Ga", "2i", 0.4081, 0.816, 0.9728], ["N", "2i", 0.1145, 0.5535, 0.3816], ["N", "2i", 0.2443, 0.723, 0.1085], ["N", "2i", 0.2645, 0.0245, 0.9051], ["N", "2i", 0.3354, 0.2115, 0.5253], ["N", "2i", 0.455, 0.6073, 0.7794]]}}, "values": {"formation_energy_eV_per_atom": -0.768, "energy_above_hull_meV_per_atom": 0, "cohesive_energy_eV_per_atom": 4.21, "band_gap_eV": 1.89, "gap_is_direct": true, "least_direct_gap_eV": 1.89, "density_g_per_cm3": 5.34, "volume_Å3_per_atom": 15.32, "magnetic_order": "none", "dimensions_of_bonding": 3, "is_polar": false, "nearest_neighbours_Å": {"Ga–N": 1.92, "Sr–N": 2.49}, "neighbours": {"Sr1": "6 N at 2.53 to 3.09 Å [1 more N at 3.56 Å]", "Sr2": "7 N (5 at 2.53 to 2.80 and 2 at 3.25 to 3.29 Å) and 6 Ga at 2.98 to 3.33 Å [1 more N at 3.56 Å]", "Sr3": "5 N (4 at 2.49 to 2.67 and 1 at 3.05 Å) and 1 Ga at 3.05 Å [1 more N at 3.37 Å]", "Ga1": "4 N at 1.94 to 2.06 Å and 2 Ga at 2.68 and 2.72 Å [GaN₄ tetrahedron, angles 95 to 122°]", "Ga2 and Ga3": "4 N at 1.92 to 2.04 Å and 1 Ga at 2.62 to 2.68 Å [GaN₄ tetrahedron, angles 92 to 119°]", "N1": "3 Ga (1 at 1.95, 1 at 2.04 and 1 at 2.06 Å) and 3 Sr (1 at 2.67, 1 at 2.72 and 1 at 2.87 Å)", "N2": "2 Ga at 1.92 and 1.93 Å (127° apart) and 3 Sr (1 at 2.53, 1 at 2.68 and 1 at 3.09 Å)", "N3": "2 Ga at 1.98 and 2.00 Å (82° apart) and 4 Sr at 2.53 to 2.70 Å", "N4": "2 Ga at 1.94 and 2.01 Å (85° apart) and 3 Sr (1 at 2.49, 1 at 2.65 and 1 at 2.67 Å)", "N5": "3 Ga (1 at 1.96, 1 at 1.97 and 1 at 2.01 Å) and 4 Sr at 2.67 to 3.25 Å"}, "shortest_distances_of_other_pairs_Å": {"Sr–Sr": 3.31}, "lowest_mixture_of_other_formulas": [{"formula": "Sr3Ga2N4", "space_group": "Pnna", "share_of_atoms": 0.818, "formation_energy_eV_per_atom": -0.791, "structure_is_from": "the Materials Project"}, {"formula": "GaN", "space_group": "P6_3mc", "share_of_atoms": 0.182, "formation_energy_eV_per_atom": -0.653, "structure_is_from": "the Materials Project"}], "energy_above_that_mixture_meV_per_atom": -2}, "measured": ["Measured at an unlisted temperature: a = 5.936 Å, b = 7.238 Å, c = 8.685 Å, α = 108.33°, β = 103.78° and γ = 95.33° (Inorganic Chemistry, 1997; COD 4323351). The relaxed volume is 0.3% smaller. In the measured cell, the relaxed fractional coordinates put every atom within 0.03 Å of its measured place.", "Measured: density 5.322 g/cm³ (triclinic, calculated from X-ray cell).", "Measured: density 5.322 g/cm³ (triclinic, X-ray density)."], "notes_on_the_results": {"notes": ["Through its 6 N, Sr1 shares edges with 4 Sr and 4 Ga, and corners with 8 Sr (Sr–N–Sr 92 to 173°) and 6 Ga. Through its 7 N, Sr2 shares a face with 1 Ga, edges with 5 Sr and 5 Ga, and corners with 8 Sr and 4 Ga. Through its 5 N, Sr3 shares edges with 3 Sr and 3 Ga, and corners with 8 Sr (Sr–N–Sr 92 to 173°) and 6 Ga. Through its 4 N, Ga1 shares a face with 1 Sr, edges with 2 Sr and 2 Ga, and corners with 7 Sr and 3 Ga (Ga–N–Ga 115 to 159°). Through its 4 N, Ga2 shares edges with 5 Sr and 1 Ga, and corners with 4 Sr and 4 Ga (Ga–N–Ga 115 to 159°). Through its 4 N, Ga3 shares edges with 5 Sr and 1 Ga, and corners with 5 Sr and 3 Ga (Ga–N–Ga 126 to 142°).", "The relaxed crystal is itself among the listed phases, one from the Materials Project, and the Materials Project or the COD lists a sample in its space group.", "No moments survive from a start with parallel spins.", "The band gap is direct, at Γ."]}, "run_times": {"relaxation_and_ground_state": ["The learned potential PET-MAD, first guess at the structure, which DFT may not use (22 atoms): 13 s on 4 vCPUs (AMD EPYC).", "r²SCAN single point, 2 runs (22 atoms): 11 s (36 k-points, spin-polarised) and 16 s (140 k-points) on 16 vCPUs.", "r²SCAN relaxation (22 atoms, 36 k-points, 5 steps): 11 s on 16 vCPUs (AMD EPYC).", "r²SCAN single point with band energies, 2 runs (22 atoms, 36 k-points): 7 s (bands at 7 k-points) and 23 s (bands at 149 k-points) on 16 vCPUs.", "Together these used 19 vCPU-minutes."]}}